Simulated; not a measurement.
{"formula": "PbTeS3", "space_group": "Pnma", "property": "orbital make-up of the electronic states", "method": {"name": "r²SCAN+rVV10, with Löwdin's projections of the states", "program": "our DFT code", "known_error": "In our tests on 61 crystals, our DFT code and VASP agreed within 0.05 eV on a centre and 1 point on a share nine times in ten, but another choice of orbitals often changes a share by 10 to 60% of itself, and typically moves a centre by 0.1 eV, or by 0.3 for an early metal's d and 0.7 for a metal's p."}, "notes": ["Our DFT code projects the states on free atoms' orbitals, made orthogonal by Löwdin's method, and our own script averages over energy, so counts and shares are approximate.", "A shell's centre is the mean energy of the middle 80% of its filled states, over all its element's atoms, and its marks are the means around their 10% and 90% points. Its count includes its share of the bonds, so a formally empty shell has one too.", "Energies are from the valence-band top, and states are counted down to −17 eV. A shell may have gaps between its marks, so its centre is a mean and needn't be a level. Weight in a distant band can pull a mark far out, and the centre too.", "The shares of the highest filled and the lowest empty state are means over any states that are degenerate with them. Those within 0.3 eV can differ, since a flatter band nearby can outweigh that state.", "The rest of the states lies in shells that aren't named, such as most elements' outer s, or in no orbital, as between the atoms.", "These states are calculated without spin–orbit coupling, which would split Pb 6p and Te 5p.", "The remaining notes are on the crystal's structure and ground state.", "Without spin–orbit coupling, a narrow gap in r²SCAN+rVV10 of a compound of Sb, Te, Hg or Tl can be too wide as well as too narrow.", "With spin–orbit coupling a gap in r²SCAN+rVV10 is usually too narrow, so it needn't be nearer the real one than the gap without."], "values": {"filled_shells": {"Pb 6s": {"electrons_per_atom": 1.9, "centre_eV": -7.07, "lower_mark_eV": -9.6, "upper_mark_eV": -1.7}, "Pb 6p": {"electrons_per_atom": 1.5, "centre_eV": null, "lower_mark_eV": null, "upper_mark_eV": -1.5}, "Te 5s": {"electrons_per_atom": 1.9, "centre_eV": -11.35, "lower_mark_eV": -15.0, "upper_mark_eV": -2.3}, "Te 5p": {"electrons_per_atom": 3.0, "centre_eV": null, "lower_mark_eV": null, "upper_mark_eV": -2.8}, "S 3p": {"electrons_per_atom": 4.6, "centre_eV": -2.54, "lower_mark_eV": -5.9, "upper_mark_eV": -0.7}}, "shares_within_0.3_eV_of_the_valence_band_top_percent": {"S 3p": 80, "Te 5s": 12, "Te 5p": 3, "Pb 6s": 2, "Pb 6p": 1, "the rest": 2}, "shares_within_0.3_eV_of_the_conduction_band_bottom_percent": {"Te 5p": 47, "S 3p": 27, "Pb 6p": 9, "the rest": 17}, "shares_of_the_highest_filled_state_percent": {"S 3p": 82, "Te 5s": 13, "Te 5p": 1, "Pb 6s": 1, "Pb 6p": 1, "the rest": 1}, "shares_of_the_lowest_empty_state_percent": {"Te 5p": 49, "S 3p": 20, "Pb 6p": 11, "the rest": 19}}, "structure": {"cell": {"a": 8.871, "b": 3.918, "c": 14.145}, "sites": [["Pb", "4c", 0.029, 0.25, 0.1642], ["Te", "4c", 0.3315, 0.25, 0.9363], ["S", "4c", -0.0107, 0.25, 0.3757], ["S", "4c", 0.1935, 0.25, 0.7862], ["S", "4c", 0.3453, 0.25, 0.5052]], "relaxed_in": "r²SCAN+rVV10", "starting_structure": "a calculated one from the Alexandria database"}, "ground_state": {"method": "r²SCAN+rVV10", "program": "our DFT code", "energy_above_hull_meV_per_atom": 17, "magnetic_order": "none"}, "notes_on_the_results": {"notes": ["Part of Pb 6p lies far down, among the s bands, which pull its lower mark down to −13.1 eV, and can pull its centre too, which comes out at −4.27 eV, so neither is given as a value.", "Part of Te 5p lies far down, among the s bands, which pull its lower mark down to −12.2 eV, and can pull its centre too, which comes out at −5.34 eV, so neither is given as a value.", "The remaining notes are on the crystal's structure and ground state.", "The crystal lies 17 meV per atom above another structure of this formula, one from our own calculations in space group P2_12_12_1."]}, "run_times": {"this_property": ["Our DFT code, r²SCAN+rVV10 single point with density of states (20 atoms, 96 k-points, 392-point k-mesh for the density of states): 93 s on 16 vCPUs (Intel Xeon)."]}}